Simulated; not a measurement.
{"material": "amorphous Ge₂₄Sb₁₅Se₄₀Te₂₁", "nominal_atomic_percent": {"Ge": 24.0, "Sb": 15.0, "Se": 40.0, "Te": 21.0}, "how_its_cells_were_made": "A learned potential (a NEP) cooled 6 melts of about 99 atoms (starting temperature 1200 K) at 0.7 K/ps, under 0.3 GPa, and another, PET-MAD, annealed them. VASP, in r²SCAN+rVV10 without spin, then relaxed each glass's atoms and volume at 0 K. The melts were cooled under a load, which was chosen to bring six trial glasses near their measured densities. So fast a quench leaves more disorder than a real glass has, and the composition may really crystallise or unmix.", "cell": "Number 4 of 6. One cell's values scatter about the glass's.", "atoms_in_the_cell": {"Ge": 24, "Sb": 16, "Se": 40, "Te": 21}, "structure": {"method": "A learned potential's quench, last relaxed in r²SCAN+rVV10 by our DFT code.", "cubic_cell_side_angstrom": 14.734, "positions_angstrom": {"Ge": [[8.04, 5.18, 1.32], [7.61, 13.9, 7.54], [11.74, 11.2, 2.85], [4.25, 10.83, 14.39], [0.45, 5.67, 7.71], [4.12, 2.8, 2.4], [5.41, 8.68, 7.48], [10.38, 14.5, 8.88], [8.29, 5.26, 4.78], [2.6, 4.93, 0.16], [11.98, 0.89, 2.17], [2.29, 11.18, 4.05], [3.31, 12.52, 11.92], [4.73, 12.21, 8.29], [4.36, 13.96, 4.33], [4.49, 6.48, 8.23], [14.31, 6.26, 13.65], [4.53, 4.71, 11.33], [14.17, 3.47, 1.05], [6.52, 1.81, 5.25], [13.21, 6.41, 10.75], [3.46, 13.88, 6.68], [12.71, 13.68, 11.87], [3.91, 2.95, 7.92]], "Sb": [[7.07, 10.4, 11.4], [1.06, 0.16, 10.0], [7.09, 4.75, 10.64], [11.7, 3.66, 8.02], [9.42, 8.75, 4.71], [9.41, 7.72, 12.93], [1.31, 8.74, 1.94], [5.76, 6.18, 4.33], [7.94, 9.54, 1.67], [0.33, 0.27, 4.51], [9.09, 1.65, 14.58], [13.54, 9.04, 6.08], [9.93, 10.76, 6.76], [10.19, 12.14, 13.76], [12.37, 12.72, 9.34], [5.42, 1.24, 12.62]], "Se": [[6.54, 0.0, 3.71], [1.85, 6.94, 13.87], [6.87, 8.21, 12.85], [1.48, 12.35, 10.42], [5.95, 0.96, 7.43], [8.56, 2.99, 5.54], [14.28, 4.63, 11.93], [13.63, 13.98, 2.49], [2.74, 5.34, 6.91], [0.71, 11.24, 2.27], [2.16, 1.13, 6.98], [2.91, 12.82, 14.26], [9.66, 14.54, 6.56], [14.28, 0.69, 12.03], [6.21, 4.81, 8.12], [3.54, 10.09, 7.72], [9.16, 11.38, 3.06], [10.76, 1.97, 9.78], [10.49, 14.42, 12.42], [2.63, 4.89, 2.52], [10.14, 8.96, 0.38], [4.45, 11.83, 3.3], [14.02, 14.33, 8.19], [13.44, 5.73, 1.06], [1.26, 3.02, 14.33], [6.08, 6.49, 1.79], [5.0, 13.91, 10.98], [9.92, 14.61, 1.64], [8.82, 5.25, 13.84], [12.51, 2.07, 0.16], [3.94, 10.21, 12.07], [8.3, 13.7, 9.79], [3.33, 2.88, 10.43], [7.31, 14.64, 13.84], [7.35, 2.23, 11.15], [1.42, 12.57, 5.77], [4.72, 3.27, 4.78], [9.69, 5.72, 2.89], [3.86, 9.12, 1.23], [6.53, 12.08, 6.54]], "Te": [[14.56, 3.14, 3.65], [6.33, 8.94, 5.03], [9.97, 10.55, 11.38], [2.55, 0.43, 2.75], [7.54, 8.89, 8.98], [12.98, 8.24, 12.62], [9.59, 6.57, 6.58], [11.89, 2.62, 4.14], [11.55, 8.91, 8.1], [13.66, 6.11, 5.72], [2.22, 8.65, 4.64], [12.16, 11.95, 5.44], [10.9, 5.56, 9.98], [4.95, 4.59, 13.88], [0.15, 7.73, 9.24], [14.45, 3.41, 8.76], [12.22, 8.52, 3.61], [3.63, 6.99, 10.6], [13.0, 12.0, 13.85], [7.3, 2.77, 1.72], [6.71, 11.6, 0.1]]}}, "density": {"method": "The volume that VASP's r²SCAN+rVV10 gave after the learned potential's quench.", "known_error": "It was about 4% under the measured density in 32 chalcogenide glasses and films.", "g_per_cm3": 4.95}, "thermal_conductivity": {"method": "Calculated by the harmonic theory of Allen and Feldman, in r²SCAN+rVV10 without spin, by our plane-wave PAW DFT code. That relaxed the cell's atoms again at its volume, to 0.003 eV/Å, and found its force constants by perturbation theory, at 300 eV and Γ. They were interpolated to 4×4×4 wavevectors, with the long-ranged forces of the Born charges. A mode's diffusivity sums its couplings to the others by the heat flux, and we gave that sum's delta function a Gaussian's standard deviation of 0.34 meV, which is four spacings of the lower half of the modes. The modes have Bose–Einstein statistics, and the structure is frozen at every temperature. Anharmonicity, the long free paths of sound waves, any electrons' heat and a film's interfaces are left out.", "known_error": "It usually reads low, and it failed its check on changes. For about 35 chalcogenide glasses and films at room temperature, it gave a median of about 0.75 of the measured value, and 0.6 to 1.15 for eight in ten. Most bulk selenides read about 0.7, as did Ge₂Sb₂Te₅, the best-measured film, while one laboratory's films and two Te-rich glasses mostly read high. It followed the changes among bulk Ge–Ga–Se glasses, but among like tellurides it did worse than assuming none. Other temperatures are unchecked, and many such glasses soften or crystallise below 600 K.", "at_300_k_w_per_m_k": 0.135, "along_x_y_and_z_at_300_k_w_per_m_k": [0.137, 0.149, 0.121], "by_temperature_w_per_m_k": {"100 K": 0.125, "150 K": 0.131, "200 K": 0.133, "250 K": 0.135, "300 K": 0.135, "400 K": 0.136, "500 K": 0.136, "600 K": 0.137}}, "dielectric_response": {"method": "Perturbation theory in r²SCAN+rVV10 by our DFT code, on one shifted k-point, with the ions' part from the harmonic modes at Γ. One soft mode can dominate that part in a cell.", "known_error": "These weren't checked against measurements, and defect levels in a quenched cell's gap can inflate them. In 99 chalcogenide cells the electronic constant was a median 6% above that of a method in VASP, and the static one 9%.", "electronic_dielectric_constant": 9.92, "static_dielectric_constant": 17.1, "mean_born_charges_e": {"Ge": 2.28, "Sb": 2.57, "Se": -1.74, "Te": -1.25}}, "run_times": ["r²SCAN+rVV10 relaxation, perturbation theory with a field and Allen–Feldman sums in our DFT code (101 atoms): 2,505 s on 16 vCPUs (AMD EPYC)."]}